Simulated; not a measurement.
{"formula": "C8H6Mn2O6S3", "space_group": "P2_1/m", "property": "effective masses", "method": {"name": "r²SCAN+rVV10 without spin–orbit coupling or phonons, as the bare bands' conductivity masses, averaged over each edge's carriers at 300 K", "program": "The DFT code and BoltzTraP2 26.3.1"}, "notes": ["A carrier's mass is the harmonic mean over directions.", "The distance to the next band is the least at one k-point, among the states within 0.1 eV of the edge.", "A density-of-states mass gives the effective density of states at 300 K, and can lie under the conductivity mass where a band isn't parabolic.", "Values are capped at 50 mₑ. A heavier mass is only rough, and the interpolation's noise can make it far too light.", "Coordinates of k are in the reciprocal axes of the conventional cell.", "The remaining notes are on the crystal's structure and ground state.", "In a crystal of molecules, the gap in r²SCAN+rVV10 was typically 35 to 45% narrower than by G₀W₀ in our tests."], "caution": "Some of these results are doubtful; see the notes after them.", "values": {"electron_mass_mₑ": 2.0, "electron_masses_by_direction_mₑ": {"along b": 0.69, "along a": "over 50", "normal to the ab plane": "over 50"}, "electron_density_of_states_mass_mₑ": 6.4, "effective_density_of_conduction_states_at_300_K_per_cm3": 4.1e+20, "conduction_bottom_at": "Γ", "distance_to_the_next_conduction_band_eV": 0.44, "hole_mass_mₑ": "over 50", "hole_masses_by_direction_mₑ": {"at 10° from [101]": "over 50", "along b": "over 50", "at 14° from [10−1]": "over 50"}, "hole_density_of_states_mass_mₑ": 20, "effective_density_of_valence_states_at_300_K_per_cm3": 2.3e+21, "valence_top_at": "zone-boundary point k = (0, 0, 0.5)", "distance_to_the_next_valence_band_eV": 0.0}, "structure": {"cell": {"a": 8.253, "b": 10.413, "c": 8.789, "beta": 113.69}, "sites": [["Mn", "2e", 0.1293, 0.25, 0.2537], ["Mn", "2e", 0.8229, 0.25, 0.8486], ["H", "4f", 0.2371, 0.5298, 0.8647], ["H", "4f", 0.2767, 0.6238, 0.713], ["H", "4f", 0.4343, 0.6243, 0.9247], ["C", "2e", 0.3639, 0.25, 0.3339], ["C", "2e", 0.8683, 0.25, 0.6659], ["C", "4f", 0.1423, 0.1232, 0.3937], ["C", "4f", 0.2944, 0.6182, 0.8422], ["C", "4f", 0.3363, 0.6257, 0.2317], ["O", "2e", 0.5162, 0.25, 0.3908], ["O", "2e", 0.9038, 0.25, 0.5524], ["O", "4f", 0.1589, 0.0397, 0.4845], ["O", "4f", 0.4408, 0.5456, 0.2835], ["S", "2e", 0.8201, 0.25, 0.1135], ["S", "4f", 0.0995, 0.1518, 0.0022]], "relaxed_in": "r²SCAN+rVV10", "starting_structure": "a measured one from the Crystallography Open Database"}, "ground_state": {"method": "r²SCAN+rVV10", "program": "dft", "energy_above_hull_meV_per_atom": 307, "magnetic_order": "none"}, "notes_on_the_results": {"notes": ["The conduction band comes within 0.02 eV of its bottom at the zone-boundary point k = (0, 0, 0.5) too.", "Electrons, whose edge lies at Γ: 0.69 mₑ along b, 100 along a and 1800 normal to the ab plane, with a harmonic mean of 2.04. Their band comes within 0.02 eV of that edge at the zone-boundary point k = (0, 0, 0.5), where the gap counts as direct. Their density-of-states mass, with all bands and valleys, is 6.43 mₑ. At the edge's own wavevector, the next band lies 0.64 eV higher. Among the states within 0.1 eV of the edge, that vertical distance falls to about 0.44 eV.", "Holes, whose edge lies at the zone-boundary point k = (0, 0, 0.5): 53 mₑ at 10° from [101], 97 along b and 200 at 14° from [10−1], with a harmonic mean of 88. Their density-of-states mass, with all bands and valleys, is 20.1 mₑ. At the edge's own wavevector, the next band lies 0.04 eV lower. Among the states within 0.1 eV of the edge, that vertical distance falls to zero.", "The remaining notes are on the crystal's structure and ground state.", "Its volume ends 6% smaller than in the measured structure from which it began. The calculation leaves out thermal and zero-point expansion."], "on_the_method": {"known_error": "We have no test on crystals of molecules or on bands as narrow as its holes', whose masses depend strongly on the functional, and whose real carriers often hop as small polarons."}}, "run_times": {"this_property": ["r²SCAN+rVV10 single point with band energies, 5 runs (50 atoms, 16 k-points): from 29 s (bands at 32 k-points) to 1.8 min (bands at 320 k-points) on 16 vCPUs (Intel Xeon), summing to 6.7 min.", "BoltzTraP2, band interpolation and Boltzmann transport (50 atoms, 14 bands, 475 irreducible k-points): 6 s on 4 vCPUs (AMD EPYC).", "Together these used 1.8 vCPU-hours."]}}